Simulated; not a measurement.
{"property": "segregation of a dopant, solute or vacancy to a planar fault", "host": "Al", "host_structure": "fcc", "fault": "intrinsic stacking fault on (1 1 1)", "guest": "Pb on a site of Al", "series": ["Guests on sites of Al at the intrinsic stacking fault on (1 1 1) in fcc Al"], "definition": "A segregation energy is that of the cell with the guest at a site, less that with it at the reference, 12.7 Å from the fault's middle. A negative one means that the fault binds the guest.", "method": "r²SCAN in VASP 6.6.1, with plane waves and PAW, in a fixed periodic cell of 132 sites, in which the faults lie 25 Å apart and the guest 9.8 Å from its images. The learned potential PET-MAD, which knows no charge, relaxed 15 starts, with the guest or its neighbours pushed off each site. r²SCAN relaxed every atom, from each ideal site, with no shake to break a start's symmetry. It took the PAW files Al and Pb_d, and our own optimiser moved the atoms. Any Bader charges are critic2's, on VASP's grid, and any moments are within the PAW spheres. The plane waves had a cutoff of 350 eV, with Gaussian smearing of 0.2 eV, and energies are taken to zero width. It was relaxed on 4×4×1 k-points, and its energy is on 10×10×3. Each final structure was run with and without spin, on the coarser mesh, and the lower state kept. PBEsol and RPBE repeated the main sites as single points on r²SCAN's structures, at 350 and 350 eV. The structures were scaled by 1.007 for PBEsol and 1.018 for RPBE, which brings the pure host to that functional's own volume. There is no spin–orbit coupling, and no vibration or temperature. Neighbours are listed out to 3.44 Å, or to 1.22 times the nearest one's distance if that is more. The clean fault's and the perfect crystal's values are from smaller cells, with their own meshes and cutoffs.", "known_errors": "No segregation energy has been checked directly. The changes that they imply in an intrinsic fault's energy missed their check against four measured alloys of Cu and Ag, with 5 to 10% of solute: all fell, as measured, but the median error was 75% (8 mJ/m²), and the three of Cu fell too far. Wider or longer cells, or denser k-meshes, moved the energies of ten substitutional solutes in nonmagnetic elemental metals by 0.005 eV (5%) on average, and at most by 0.02. Larger cells weren't tried in compounds. A search with three times the starts and no symmetry changed one of 13 cases drawn at random, none of them an interstitial, by over 0.01 eV. That was Ni in TiN, by 0.06, which can leave its site in several directions. A metal's expansion is an estimate, corrected by the finer mesh's stress and a guessed stiffness, and can differ by 0.05 Å from its relaxed structure's. Any checks and tests that are quoted were made in another program, our DFT code, on like cells. On six nonmagnetic solutes in metals, the two programs' segregation energies differed on average by 0.005 eV (6%) in r²SCAN, and 0.006 (9%) in PBEsol and RPBE.", "segregation_energy_on_the_site_nearest_the_fault's_middle_eV": {"r2SCAN": -0.121, "PBEsol": -0.129, "RPBE": -0.135}, "agreement": "The methods agree on the sign. They span 0.014, or 11% of their mean size.", "sites": [{"height_ang": -1.17, "segregation_energy_eV": {"r2SCAN": -0.121, "PBEsol": -0.129, "RPBE": -0.135}, "r2SCAN": {"without_the_guest": {"stacking": "hexagonal", "neighbours_ang": "6 Al at 2.821, 3 Al at 2.832, 3 Al at 2.846"}, "neighbours_ang": "6 Al at 2.925, 3 Al at 2.948, 3 Al at 2.979", "move_off_the_site_ang": 0.02, "bader_charge_e": -1.0, "segregation_on_the_coarser_mesh_eV": -0.104}}, {"height_ang": -3.48, "segregation_energy_eV": {"r2SCAN": -0.011, "PBEsol": -0.02, "RPBE": -0.023}, "r2SCAN": {"without_the_guest": {"stacking": "cubic", "neighbours_ang": "3 Al at 2.816, 6 Al at 2.821, 3 Al at 2.832"}, "neighbours_ang": "6 Al at 2.924, 3 Al at 2.941, 3 Al at 2.968", "move_off_the_site_ang": 0.01, "bader_charge_e": -1.0, "segregation_on_the_coarser_mesh_eV": -0.001}}, {"height_ang": -5.78, "segregation_energy_eV": {"r2SCAN": -0.022}, "r2SCAN": {"without_the_guest": {"stacking": "cubic", "neighbours_ang": "3 Al at 2.816, 9 Al at 2.821"}, "neighbours_ang": "6 Al at 2.923, 3 Al at 2.950, 3 Al at 2.957", "move_off_the_site_ang": 0.01, "bader_charge_e": -1.1, "segregation_on_the_coarser_mesh_eV": -0.028}}, {"height_ang": -10.39, "segregation_energy_eV": {"r2SCAN": 0.001}, "r2SCAN": {"without_the_guest": {"stacking": "cubic", "neighbours_ang": "12 Al at 2.822"}, "neighbours_ang": "6 Al at 2.924, 6 Al at 2.953", "move_off_the_site_ang": 0.0, "bader_charge_e": -1.1, "segregation_on_the_coarser_mesh_eV": 0.003}}, {"height_ang": -12.69, "role": "the reference", "stands_at_eV": 0.0, "r2SCAN": {"without_the_guest": {"stacking": "cubic", "neighbours_ang": "12 Al at 2.822"}, "neighbours_ang": "6 Al at 2.924, 6 Al at 2.952", "move_off_the_site_ang": 0.0, "bader_charge_e": -1.1}}], "change_in_the_fault's_energy_for_each_percent_of_those_sites_mJ_per_m2": {"about": "It's an estimate for dilute guests spread at random, with no segregation. One part sums the energies on the 6 atomic planes of Al nearest the fault, and is uncertain by about 0.7, from the reference alone. The other is from the clean fault's energies in our DFT code under biaxial strains of ±2%, as each per cent changes the lattice by +0.346%, taken as alike along all axes.", "r2SCAN": -7.3, "its_parts": {"from_the_sites": -7.2, "from_the_lattice": -0.1}}, "relaxation_volume_at_the_reference_from_the_cell's_pressure_r2SCAN_ang3": 16.5, "clean_fault_r2SCAN": {"energy_mJ_per_m2": 161, "expansion_along_the_normal_ang": 0.05, "volume_for_each_site_ang3": 15.9}, "perfect_crystal_r2SCAN": {"space_group": "Fm-3m (225)", "unstrained_cell_to_which_the_indices_refer": {"a_ang": 3.989, "b_ang": 3.989, "c_ang": 3.989, "alpha": 90.0, "beta": 90.0, "gamma": 90.0}, "bulk_modulus_at_fixed_shape_and_sites_GPa": 93}, "structures_r2SCAN": {"about": "The atoms are those nearest the guest, in Å from it, with z along the fault's normal.", "cell_ang": [[8.462, -4.885, 0.0], [0.0, 9.771, 0.0], [0.0, 0.0, 25.387]], "at_a_height_of_-1.17_ang": ["Pb 0.000 0.000 0.000", "Al 1.476 2.524 0.022", "Al 2.924 0.016 0.022", "Al -1.448 -2.541 0.022", "Al 1.448 -2.541 0.022", "Al -2.924 0.016 0.022", "Al -1.476 2.524 0.022", "Al 1.469 0.848 -2.412", "Al 0.000 -1.696 -2.412", "Al -1.469 0.848 -2.412", "Al 1.459 0.842 2.457", "Al 0.000 -1.684 2.457", "Al -1.459 0.842 2.457", "Al -2.802 -1.618 -2.301", "Al 2.802 -1.618 -2.301", "Al 0.000 3.235 -2.301", "Al -2.800 -1.616 2.358", "Al 2.800 -1.616 2.358", "Al 0.000 3.233 2.358", "Al 0.000 0.000 4.702", "Al -4.219 -2.436 0.023", "Al 0.000 4.872 0.023", "Al 4.219 -2.436 0.023", "Al 1.406 -4.096 -2.319", "Al -2.844 3.266 -2.319", "Al -1.413 -0.816 -4.642", "Al 0.000 1.632 -4.642", "Al 1.413 -0.816 -4.642", "Al 1.407 -4.094 2.376", "Al -2.842 3.266 2.376"], "at_the_reference": ["Pb 0.000 0.000 0.000", "Al 1.462 2.532 0.000", "Al 2.924 0.000 0.000", "Al -1.462 -2.532 0.000", "Al 1.462 -2.532 0.000", "Al -2.924 0.000 0.000", "Al -1.462 2.532 0.000", "Al 1.464 0.846 -2.419", "Al -1.464 -0.846 2.419", "Al 1.464 -0.846 2.419", "Al 0.000 -1.691 -2.419", "Al 0.000 1.691 2.419", "Al -1.464 0.846 -2.419", "Al 2.806 1.620 2.315", "Al -2.806 -1.620 -2.315", "Al 0.000 -3.240 2.315", "Al 2.806 -1.620 -2.315", "Al -2.806 1.620 2.315", "Al 0.000 3.240 -2.315", "Al -4.231 -2.443 0.000", "Al 0.000 -4.885 0.000", "Al -4.231 2.443 0.000", "Al 2.840 -3.265 2.328", "Al 1.408 -4.092 -2.328", "Al -1.408 4.092 2.328", "Al -2.840 3.265 -2.328", "Al 1.413 0.816 4.656", "Al -1.413 -0.816 -4.656", "Al 0.000 -1.632 4.656", "Al 1.413 -0.816 -4.656"]}, "run_times": ["r²SCAN relaxation of the perfect crystal, in VASP (1 atoms): 258 s on 16 vCPUs (AMD EPYC).", "r²SCAN relaxation of a fault, with single points of it and of the perfect crystal, in VASP (11 atoms): 968 s on 32 vCPUs (AMD EPYC).", "a search of a guest's sites and forms on the learned potential PET-MAD (132 atoms): 53 s on 16 vCPUs (AMD EPYC).", "r²SCAN runs of the wide cell without a guest, in VASP, 2 runs (132 atoms): 3,567 to 4,060 s each on 32 vCPUs (AMD EPYC).", "r²SCAN relaxation and single point of a guest at one site, in VASP, 5 runs (132 atoms): 3,638 to 6,389 s each on 32 vCPUs (AMD EPYC).", "PBEsol search for the perfect crystal's volume, in VASP (1 atoms): 50 s on 16 vCPUs (AMD EPYC).", "PBEsol single points on r²SCAN's structures, in VASP, 3 runs (132 atoms): 1,616 to 2,262 s each on 32 vCPUs (AMD EPYC, Intel Xeon).", "RPBE search for the perfect crystal's volume, in VASP (1 atoms): 55 s on 16 vCPUs (AMD EPYC).", "RPBE single points on r²SCAN's structures, in VASP, 3 runs (132 atoms): 1,113 to 2,215 s each on 32 vCPUs (AMD EPYC, Intel Xeon)."]}